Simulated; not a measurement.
{"formula": "Ce3Al", "space_group": "P6_3/mmc", "property": "a calculation that gave no result", "of": {"calculation": "magnetocrystalline anisotropy", "settings": {"functional": "r2SCAN", "self-consistent": false}}, "method": {"name": "magnetocrystalline anisotropy, for the crystal as relaxed in r²SCAN", "program": "dft"}, "notes": ["The remaining notes are on the crystal's structure and ground state.", "A real form can lie above another if it is made at high pressure or temperature. DFT can also misrank two forms, as r²SCAN puts rutile above anatase, and hcp Co above bcc.", "r²SCAN leaves the 4f electron of trivalent Ce at the Fermi level, which can make an insulator a metal. A partly filled 4f shell has several states in r²SCAN, and a calculation can end in one that is up to 0.1 eV per atom above the lowest.", "r²SCAN can give a metal moments that are too large, or that the real one lacks, and can choose the wrong order."], "caution": "The crystal's structure or ground state is in some doubt; see the notes after the results.", "structure": {"cell": {"a": 6.764, "c": 5.336}, "sites": [["Ce", "6h", 0.8164, 0.6328, 0.25], ["Al", "2c", "1/3", "2/3", 0.25]], "relaxed_in": "r²SCAN", "starting_structure": "a measured one from the Crystallography Open Database"}, "ground_state": {"method": "r²SCAN", "program": "dft", "energy_above_hull_meV_per_atom": 17, "magnetic_order": "antiferromagnetic", "kind_of_order_is_decided_in_this_method": false}, "notes_on_the_results": {"notes": ["The anisotropy is not settled, since the spins' response to spin–orbit coupling could not be solved.", "The remaining notes are on the crystal's structure and ground state.", "Its volume ends 10% smaller than in the measured structure from which it began, which is beyond the usual error.", "The crystal lies 17 meV per atom above another structure of this formula, one from the Materials Project in space group Pm-3m.", "The magnetic order is undecided, since the lowest states are too close to rank with confidence."]}, "run_times": {"this_calculation": ["r²SCAN single point with force-theorem magnetic anisotropy, stopped by an error (16 atoms, 144 k-points, spin-polarised): 94 s on 16 vCPUs (AMD EPYC)."]}}